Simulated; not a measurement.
{"subject": "A step of wet etching: the Si–Ge bond of Si(OH)₃–GeH₃, attacked in water by water, helped by H₃PO₄, with 3 further water molecules", "context": "The cluster is a free molecule that stands for one site of SiGe, with no lattice to hold it. The etchant is met in hot phosphoric acid. Clusters and etchants are crossed systematically, so this needn't be a workable etch, and one step's rate isn't a film's etch rate.", "cluster_smiles": "O[Si:1](O)(O)[GeH3:2]", "etchant_smiles": "[OH2:3].OP(O)(O)=O", "numbered_atoms": "1 is the centre, 2 leaves it, and 3 or an atom like it attacks. Protons on N, O, S and halogens are free to move, so the names are of the starting forms.", "total_charge": 0, "method": {"search": "A learned potential (OrbMol-v2), with a correction for the solvent that we fitted to DFT, searched at random for the complexes, intermediates and saddles, with protons passing directly or by way of the other molecules. It kept only paths on which the named etchant breaks the named bond, though a water may bind the centre too, and which leave the cluster's other bonds whole. So an attack by another of the molecules, on another bond or on a capping group may be faster. Most of that search ran on a quicker network that we taught to copy the potential, which then refined the lowest. All structures are closed shells, so no path by way of radicals, or of the solid's own electrons and holes, was searched.", "structures_and_vibrations": "B3LYP-D4 in PySCF, in a C-PCM continuum of water with SMD's radii (but at least 2 Å for metals), then converged the lowest candidates, followed each saddle downhill to both its ends by relaxations in short steps, and gave the vibrations, by differences of its forces. Its basis is def2-SVP on H to F, and def2-TZVP on heavier atoms without the main groups' f functions, with diffuse functions on N, chalcogens and halogens. Every structure, vibration and energy here is from DFT or beyond. ", "energies": "Final energies are single points by PySCF, in the def2-TZVPD basis with density fitting, in SMD's continuum of water at 25 °C, with SMD18's radii for Br and I and at least 2 Å for each metal. Elements past Kr have def2's scalar-relativistic core potentials, and there is no other relativity, no spin–orbit coupling and no counterpoise correction. The second continuum is C-PCM, with 1.2 times the van der Waals radii (1.32 Å for H, and at least 2.4 Å for metals) and no surface tensions. The values in a vacuum are on the same structures. There most ions with two or more negative charges don't bind their last electrons, which only the basis holds in. CCSD(T) is a composite estimate of its basis limit in a vacuum, with ωB97M-V's solvation energy added: Hartree–Fock in quadruple zeta, MP2's correlation extrapolated from triple and quadruple zeta (both by PySCF), and Psi4's DLPNO-CCSD(T) less its local MP2 in triple zeta, with its normal cut-offs, but for a tight one on pairs and looser ones on triples. The bases are jun-cc-pV(n+d)Z for H, B to F and Al to Cl, cc-pwCVnZ for the d block, and aug-cc-pwCVnZ less its highest diffuse shell for the heavier p block, with core potentials from Cu on. The d block's outer cores and the heavier p block's d shells are correlated, and other cores are frozen. On 14 small reactions of ours, the local approximation was 0.014 eV (0.6% of their mean size) from canonical CCSD(T) on average, and at most 0.04 eV (3%), and bound every complex a little too weakly.", "charges_and_bond_orders": "Charges, Wiberg's bond orders (both in intrinsic atomic orbitals) and frontier levels are ωB97M-V's in SMD. Atoms are numbered by their lines in that point's own structure, and angles are in degrees.", "free_energies": "A free energy adds to each method's energy the zero-point and thermal terms of a rigid rotor and harmonic oscillator, with Grimme's free-rotor entropy for soft modes, at 1 mol/L. Each state is the lowest arrangement that was found for it, with no symmetry number or entropy of conformers, so values are for one bond. Changes of conformer and of hydrogen bonds, the moves of protons away from an intermediate's centre or within the reactants' and products' complexes, and a metal's uptake of water are all taken to be fast.", "barriers_and_rates": "The barrier is the largest rise in free energy along the path, from the separate reactants, their complex, or any intermediate that is reached before that rise's top. B3LYP-D4, with estimated thermal terms, judges which minima off the path are so reached. But where such a minimum seemed deep enough to raise the barrier, and its way in lay within about 30 kJ/mol of that top, ωB97M-V at 25 °C settles it for all methods. Every method's barrier is along the path that is lowest by ωB97M-V, which needn't be its own lowest. Rates are Eyring's, with no tunnelling or recrossing. The continuum is that of pure water at 25 °C at every temperature, which is a rough stand-in for a hot or concentrated bath, and its own entropy is counted in the energy. Bringing molecules together costs a gas's entropy here, so a barrier from the separate reactants probably grows too fast with temperature, by roughly 15 kJ/mol in 100 K, and these rates give no reliable activation energy."}, "known_errors": "These calculations missed their check against measurements, in every method. On 31 measured rates of molecules in water, ωB97M-V's barriers are 13 kJ/mol (17%) off on average, which is over a hundredfold in rate. It orders 49 of 53 clearly different pairs of molecules' rates rightly, but its differences are about as far off as the measured ones are large. Against 19 etch rates of Si, Ge and their compounds, each taken as one site's barrier, it's 27 kJ/mol (30%) off, and orders only 16 of 21 clear pairs rightly, so it doesn't predict selectivities. Its 22 activation energies are 30 kJ/mol (51%) too low on average. No molecule tested an oxidation, fluoride's attack on Si, or any bond of Si or Ge but Si–O, and nothing tested HfO₂, ZrO₂, a low-k film or any III–V compound but AlN. For bonds of Ge, ωB97M-V rightly makes SiGe slower than Si in TMAH, but with a barrier 40 kJ/mol (46%) too high. That of Ge in H₂O₂ is 57 (83%) too high, which wrongly makes it slower than Si there, though it really etches far faster. Water's own path also runs in such a bath, so a barrier above water's doesn't mean that this etchant slows the step. In our own tests, three new searches in place of the one, with an earlier and less thorough way of following them up, moved 102 barriers by 4 kJ/mol (6%) on average, 13 of them by over 10, and by at most 26. Converging and vibrating the structures again in a triple-zeta basis on every atom moved 21 smaller cases' barriers by 1.2 kJ/mol (1.4%) on average, and by at most 4. The forces leave out the grid's response. Adding it, on a finer grid, moved 34 structures' free energies by 0.3 kJ/mol on average (0.4% of a typical barrier), and by at most 3.", "separate_reactants": {"about": "The zero of every level is the cluster alone at 1 mol/L, and the etchant together with its waters at 1 mol/L, each in the continuum.", "cluster": {"centre": "Si2", "centre's_charge": 1.61, "centre's_neighbours": [{"atoms": "Si2–Ge5", "group": "GeH₃, which leaves", "length_ang": 2.386, "bond_order": 0.88, "charge": 0.12}, {"atoms": "Si2–O1", "group": "OH", "length_ang": 1.647, "bond_order": 0.74, "charge": -0.92, "hydrogen_bonds_accepted": 0, "angle_from_the_leaving_atom": 112}, {"atoms": "Si2–O3", "group": "OH", "length_ang": 1.647, "bond_order": 0.74, "charge": -0.92, "hydrogen_bonds_accepted": 0, "angle_from_the_leaving_atom": 112}, {"atoms": "Si2–O4", "group": "OH", "length_ang": 1.647, "bond_order": 0.74, "charge": -0.92, "hydrogen_bonds_accepted": 0, "angle_from_the_leaving_atom": 112}], "highest_filled_eV": -9.786, "lowest_empty_eV": 0.733}, "etchant_with_its_waters": {"molecules": "H₃PO₄ + 4 H₂O", "highest_filled_eV": -11.133}}, "mechanism": "associative: the centre takes a new group, and the bond breaks afterwards", "lowest_path_found": [{"point": "the reactants' complex", "molecules": "GeSiH₆O₃ + H₃PO₄ + 4 H₂O", "free_energy_at_25_C_kJ_per_mol": {"ωB97M-V": 16.9, "PBE0-D3(BJ)": 8.7, "r²SCAN-D4": 9.7, "LC-ωPBE-D3(BJ)": 15.6, "ωB97M-V in C-PCM": 11.4}, "energy_without_thermal_terms_by_ωB97M-V_kJ_per_mol": -45.4, "centre": "Si2", "centre's_charge": 1.55, "centre's_neighbours": [{"atoms": "Si2–Ge5", "group": "GeH₃, which leaves", "length_ang": 2.378, "bond_order": 0.91, "charge": 0.15}, {"atoms": "Si2–O1", "group": "OH", "length_ang": 1.641, "bond_order": 0.78, "charge": -0.94, "hydrogen_bonds_accepted": 0, "angle_from_the_leaving_atom": 107}, {"atoms": "Si2–O3", "group": "OH", "length_ang": 1.638, "bond_order": 0.79, "charge": -0.93, "hydrogen_bonds_accepted": 0, "angle_from_the_leaving_atom": 108}, {"atoms": "Si2–O4", "group": "OH", "length_ang": 1.661, "bond_order": 0.71, "charge": -0.9, "hydrogen_bonds_accepted": 1, "angle_from_the_leaving_atom": 112}]}, {"point": "saddle 1", "what": "Between the two ends of its descents, Si2–O12 forms.", "unstable_mode_per_cm": "67i", "that_mode_mostly_changes": ["Si2–O12"], "free_energy_at_25_C_kJ_per_mol": {"ωB97M-V": 66.2, "PBE0-D3(BJ)": 67.7, "r²SCAN-D4": 66.1, "LC-ωPBE-D3(BJ)": 69.9, "ωB97M-V in C-PCM": 70.6}, "energy_without_thermal_terms_by_ωB97M-V_kJ_per_mol": -8.9, "centre": "Si2", "centre's_charge": 1.53, "centre's_neighbours": [{"atoms": "Si2–Ge5", "group": "GeH₃, which leaves", "length_ang": 2.387, "bond_order": 0.9, "charge": 0.17}, {"atoms": "Si2–O1", "group": "OH", "length_ang": 1.679, "bond_order": 0.69, "charge": -0.86, "hydrogen_bonds_accepted": 1, "angle_from_the_leaving_atom": 122}, {"atoms": "Si2–O3", "group": "OH", "length_ang": 1.696, "bond_order": 0.66, "charge": -0.84, "hydrogen_bonds_accepted": 2, "angle_from_the_leaving_atom": 120}, {"atoms": "Si2–O4", "group": "OH", "length_ang": 1.694, "bond_order": 0.68, "charge": -0.93, "hydrogen_bonds_accepted": 0, "angle_from_the_leaving_atom": 101}, {"atoms": "Si2–O12", "group": "OH₂", "length_ang": 2.236, "bond_order": 0.24, "charge": -0.74, "hydrogen_bonds_accepted": 0, "angle_from_the_leaving_atom": 81}]}, {"point": "intermediate 1", "what": "an adduct", "molecules": "GeSiH₈O₄ + H₃PO₄ + 3 H₂O", "free_energy_at_25_C_kJ_per_mol": {"ωB97M-V": 65.7, "PBE0-D3(BJ)": 65.5, "r²SCAN-D4": 63.8, "LC-ωPBE-D3(BJ)": 68.1, "ωB97M-V in C-PCM": 70.2}, "energy_without_thermal_terms_by_ωB97M-V_kJ_per_mol": -9.8, "centre": "Si2", "centre's_charge": 1.52, "centre's_neighbours": [{"atoms": "Si2–Ge5", "group": "GeH₃, which leaves", "length_ang": 2.395, "bond_order": 0.89, "charge": 0.15}, {"atoms": "Si2–O1", "group": "OH", "length_ang": 1.686, "bond_order": 0.68, "charge": -0.86, "hydrogen_bonds_accepted": 1, "angle_from_the_leaving_atom": 122}, {"atoms": "Si2–O3", "group": "OH", "length_ang": 1.704, "bond_order": 0.65, "charge": -0.84, "hydrogen_bonds_accepted": 2, "angle_from_the_leaving_atom": 122}, {"atoms": "Si2–O4", "group": "OH", "length_ang": 1.712, "bond_order": 0.65, "charge": -0.94, "hydrogen_bonds_accepted": 0, "angle_from_the_leaving_atom": 98}, {"atoms": "Si2–O12", "group": "OH₂", "length_ang": 2.068, "bond_order": 0.31, "charge": -0.71, "hydrogen_bonds_accepted": 0, "angle_from_the_leaving_atom": 84}]}, {"point": "saddle 2", "what": "Between the two ends of its descents, Si2–Ge5 breaks and H23 moves from O1 to O7.", "unstable_mode_per_cm": "137i", "that_mode_mostly_changes": ["Si2–Ge5"], "free_energy_at_25_C_kJ_per_mol": {"ωB97M-V": 89.7, "PBE0-D3(BJ)": 84.9, "r²SCAN-D4": 80.5, "LC-ωPBE-D3(BJ)": 102.3, "ωB97M-V in C-PCM": 86.7}, "energy_without_thermal_terms_by_ωB97M-V_kJ_per_mol": 26.7, "centre": "Si2", "centre's_charge": 1.8, "centre's_neighbours": [{"atoms": "Si2–Ge5", "group": "GeH₃, which leaves", "length_ang": 2.993, "bond_order": 0.37, "charge": -0.28}, {"atoms": "Si2–O1", "group": "OH", "length_ang": 1.687, "bond_order": 0.63, "charge": -0.87, "hydrogen_bonds_accepted": 1, "angle_from_the_leaving_atom": 177}, {"atoms": "Si2–O3", "group": "OH", "length_ang": 1.676, "bond_order": 0.68, "charge": -0.85, "hydrogen_bonds_accepted": 1, "angle_from_the_leaving_atom": 84}, {"atoms": "Si2–O4", "group": "OH", "length_ang": 1.652, "bond_order": 0.75, "charge": -0.9, "hydrogen_bonds_accepted": 0, "angle_from_the_leaving_atom": 85}, {"atoms": "Si2–O14", "group": "OH", "length_ang": 1.674, "bond_order": 0.68, "charge": -0.85, "hydrogen_bonds_accepted": 1, "angle_from_the_leaving_atom": 84}], "other_changing_bonds": [{"atoms": "O1–H23", "length_ang": 1.488, "bond_order": 0.2}, {"atoms": "O7–H23", "length_ang": 1.039, "bond_order": 0.63}]}, {"point": "intermediate 2", "what": "an intermediate with the bond broken and a new group on the centre", "molecules": "SiH₄O₄ + H₃PO₄ + GeH₃⁻ + H₃O⁺ + 2 H₂O", "free_energy_at_25_C_kJ_per_mol": {"ωB97M-V": 67.6, "PBE0-D3(BJ)": 61.8, "r²SCAN-D4": 54.5, "LC-ωPBE-D3(BJ)": 83.5, "ωB97M-V in C-PCM": 70.0}, "energy_without_thermal_terms_by_ωB97M-V_kJ_per_mol": 5.0, "centre": "Si2", "centre's_charge": 1.95, "centre's_neighbours": [{"atoms": "Si2–Ge5", "group": "GeH₃, which leaves", "length_ang": 4.154, "bond_order": 0, "charge": -0.34}, {"atoms": "Si2–O1", "group": "OH", "length_ang": 1.635, "bond_order": 0.73, "charge": -0.89, "hydrogen_bonds_accepted": 1, "angle_from_the_leaving_atom": 46}, {"atoms": "Si2–O3", "group": "OH", "length_ang": 1.63, "bond_order": 0.78, "charge": -0.9, "hydrogen_bonds_accepted": 0, "angle_from_the_leaving_atom": 74}, {"atoms": "Si2–O4", "group": "OH", "length_ang": 1.641, "bond_order": 0.72, "charge": -0.89, "hydrogen_bonds_accepted": 1, "angle_from_the_leaving_atom": 96}, {"atoms": "Si2–O12", "group": "OH", "length_ang": 1.639, "bond_order": 0.74, "charge": -0.88, "hydrogen_bonds_accepted": 1, "angle_from_the_leaving_atom": 154}]}, {"point": "saddle 3", "what": "Between the two ends of its descents, H15 moves from O1 to Ge5 and H23 moves from O7 to O1.", "unstable_mode_per_cm": "1121i", "that_mode_mostly_changes": ["O1–H15", "Ge5–H15"], "free_energy_at_25_C_kJ_per_mol": {"ωB97M-V": 68.7, "PBE0-D3(BJ)": 57.7, "r²SCAN-D4": 45.7, "LC-ωPBE-D3(BJ)": 77.2, "ωB97M-V in C-PCM": 72.0}, "energy_without_thermal_terms_by_ωB97M-V_kJ_per_mol": 18.2, "centre": "Si2", "centre's_charge": 1.94, "centre's_neighbours": [{"atoms": "Si2–Ge5", "group": "GeH₃, which leaves", "length_ang": 4.035, "bond_order": 0, "charge": -0.15}, {"atoms": "Si2–O1", "group": "OH", "length_ang": 1.62, "bond_order": 0.79, "charge": -0.94, "hydrogen_bonds_accepted": 1, "angle_from_the_leaving_atom": 45}, {"atoms": "Si2–O3", "group": "OH", "length_ang": 1.639, "bond_order": 0.76, "charge": -0.91, "hydrogen_bonds_accepted": 0, "angle_from_the_leaving_atom": 76}, {"atoms": "Si2–O4", "group": "OH", "length_ang": 1.651, "bond_order": 0.7, "charge": -0.89, "hydrogen_bonds_accepted": 1, "angle_from_the_leaving_atom": 99}, {"atoms": "Si2–O12", "group": "OH", "length_ang": 1.644, "bond_order": 0.73, "charge": -0.88, "hydrogen_bonds_accepted": 1, "angle_from_the_leaving_atom": 155}], "other_changing_bonds": [{"atoms": "O1–H15", "length_ang": 1.213, "bond_order": 0.41}, {"atoms": "O1–H23", "length_ang": 1.452, "bond_order": 0.22}, {"atoms": "Ge5–H15", "length_ang": 1.886, "bond_order": 0.5}, {"atoms": "O7–H23", "length_ang": 1.051, "bond_order": 0.6}]}, {"point": "the products' complex", "molecules": "SiH₄O₄ + H₃PO₄ + GeH₄ + 3 H₂O", "free_energy_at_25_C_kJ_per_mol": {"ωB97M-V": -70.1, "PBE0-D3(BJ)": -60.7, "r²SCAN-D4": -69.3, "LC-ωPBE-D3(BJ)": -65.6, "ωB97M-V in C-PCM": -60.0}, "energy_without_thermal_terms_by_ωB97M-V_kJ_per_mol": -127.0, "centre": "Si2", "centre's_charge": 1.96, "centre's_neighbours": [{"atoms": "Si2–Ge5", "group": "GeH₄, which leaves", "length_ang": 4.858, "bond_order": 0, "charge": 0.39}, {"atoms": "Si2–O1", "group": "OH", "length_ang": 1.637, "bond_order": 0.73, "charge": -0.9, "hydrogen_bonds_accepted": 1}, {"atoms": "Si2–O3", "group": "OH", "length_ang": 1.654, "bond_order": 0.69, "charge": -0.87, "hydrogen_bonds_accepted": 1}, {"atoms": "Si2–O4", "group": "OH", "length_ang": 1.631, "bond_order": 0.76, "charge": -0.91, "hydrogen_bonds_accepted": 0}, {"atoms": "Si2–O12", "group": "OH", "length_ang": 1.617, "bond_order": 0.8, "charge": -0.93, "hydrogen_bonds_accepted": 0}]}], "barrier": {"at_25_C_kJ_per_mol": {"ωB97M-V": 89.7, "PBE0-D3(BJ)": 84.9, "r²SCAN-D4": 80.5, "LC-ωPBE-D3(BJ)": 102.3, "ωB97M-V in C-PCM": 86.7}, "range_over_the_methods_kJ_per_mol": 21.8, "that_range_as_percent_of_ωB97M-V's_barrier": 24, "by_ωB97M-V_it_runs": "from the separate reactants to saddle 2", "its_parts_by_ωB97M-V_kJ_per_mol": {"energy_in_a_vacuum": -3.4, "the_continuum": 30.1, "zero_point_energy": 5.5, "thermal_enthalpy": -3.1, "minus_T_times_entropy": 60.6}, "the_same_rise_by_the_structures'_B3LYP-D4_kJ_per_mol": 93.2}, "rates": [{"celsius": 25, "barrier_by_ωB97M-V_kJ_per_mol": 89.7, "log10_of_the_rate_per_second_with_1_mol_per_L_of_etchant": {"ωB97M-V": -2.9, "PBE0-D3(BJ)": -2.1, "r²SCAN-D4": -1.3, "LC-ωPBE-D3(BJ)": -5.1, "ωB97M-V in C-PCM": -2.4}, "log10_of_the_dilute_rate_constant_from_the_separate_reactants_by_ωB97M-V_L_per_mol_s": -2.9}, {"celsius": 80, "barrier_by_ωB97M-V_kJ_per_mol": 101.5, "log10_of_the_rate_per_second_with_1_mol_per_L_of_etchant": {"ωB97M-V": -2.2, "PBE0-D3(BJ)": -1.4, "r²SCAN-D4": -0.8, "LC-ωPBE-D3(BJ)": -4.0, "ωB97M-V in C-PCM": -1.7}}, {"celsius": 160, "barrier_by_ωB97M-V_kJ_per_mol": 118.9, "log10_of_the_rate_per_second_with_1_mol_per_L_of_etchant": {"ωB97M-V": -1.4, "PBE0-D3(BJ)": -0.8, "r²SCAN-D4": -0.3, "LC-ωPBE-D3(BJ)": -2.9, "ωB97M-V in C-PCM": -1.0}}], "another_path": {"mechanism": "associative: the centre takes a new group, and the bond breaks afterwards", "points": ["the reactants' complex", {"point": "saddle 4", "what": "Between the two ends of its descents, Si2–O6 forms and H21 moves from O6 to O14.", "unstable_mode_per_cm": "412i", "that_mode_mostly_changes": ["O6–H21", "O14–H21"], "free_energy_at_25_C_kJ_per_mol": {"ωB97M-V": 86.8, "PBE0-D3(BJ)": 80.4, "r²SCAN-D4": 73.2, "LC-ωPBE-D3(BJ)": 84.0, "ωB97M-V in C-PCM": 92.8}, "energy_without_thermal_terms_by_ωB97M-V_kJ_per_mol": 19.8, "note": "By ωB97M-V, with the thermal terms, it lies under a neighbouring minimum, and so is no barrier from that side.", "centre": "Si2", "centre's_charge": 1.56, "centre's_neighbours": [{"atoms": "Si2–Ge5", "group": "GeH₃, which leaves", "length_ang": 2.407, "bond_order": 0.84, "charge": 0.08}, {"atoms": "Si2–O1", "group": "OH", "length_ang": 1.709, "bond_order": 0.64, "charge": -0.84, "hydrogen_bonds_accepted": 1, "angle_from_the_leaving_atom": 119}, {"atoms": "Si2–O3", "group": "OH", "length_ang": 1.75, "bond_order": 0.6, "charge": -0.95, "hydrogen_bonds_accepted": 0, "angle_from_the_leaving_atom": 94}, {"atoms": "Si2–O4", "group": "OH", "length_ang": 1.679, "bond_order": 0.71, "charge": -0.92, "hydrogen_bonds_accepted": 0, "angle_from_the_leaving_atom": 121}, {"atoms": "Si2–O6", "group": "OH", "length_ang": 1.896, "bond_order": 0.41, "charge": -0.77, "hydrogen_bonds_accepted": 2, "angle_from_the_leaving_atom": 92}], "other_changing_bonds": [{"atoms": "O6–H21", "length_ang": 1.273, "bond_order": 0.36}, {"atoms": "O14–H21", "length_ang": 1.154, "bond_order": 0.47}]}, {"point": "intermediate 3", "what": "an adduct", "molecules": "GeSiH₇O₄⁻ + H₃PO₄ + H₃O⁺ + 2 H₂O", "free_energy_at_25_C_kJ_per_mol": {"ωB97M-V": 91.5, "PBE0-D3(BJ)": 83.7, "r²SCAN-D4": 78.1, "LC-ωPBE-D3(BJ)": 92.3, "ωB97M-V in C-PCM": 103.4}, "energy_without_thermal_terms_by_ωB97M-V_kJ_per_mol": 14.6, "centre": "Si2", "centre's_charge": 1.61, "centre's_neighbours": [{"atoms": "Si2–Ge5", "group": "GeH₃, which leaves", "length_ang": 2.496, "bond_order": 0.75, "charge": 0.0}, {"atoms": "Si2–O1", "group": "OH", "length_ang": 1.683, "bond_order": 0.72, "charge": -0.91, "hydrogen_bonds_accepted": 0, "angle_from_the_leaving_atom": 88}, {"atoms": "Si2–O3", "group": "OH", "length_ang": 1.725, "bond_order": 0.61, "charge": -0.83, "hydrogen_bonds_accepted": 2, "angle_from_the_leaving_atom": 93}, {"atoms": "Si2–O4", "group": "OH", "length_ang": 1.72, "bond_order": 0.63, "charge": -0.85, "hydrogen_bonds_accepted": 1, "angle_from_the_leaving_atom": 93}, {"atoms": "Si2–O13", "group": "OH", "length_ang": 1.785, "bond_order": 0.52, "charge": -0.83, "hydrogen_bonds_accepted": 1, "angle_from_the_leaving_atom": 179}]}, {"point": "saddle 5", "what": "Between the two ends of its descents, Si2–Ge5 breaks.", "unstable_mode_per_cm": "124i", "that_mode_mostly_changes": ["Si2–Ge5"], "free_energy_at_25_C_kJ_per_mol": {"ωB97M-V": 96.2, "PBE0-D3(BJ)": 92.4, "r²SCAN-D4": 88.3, "LC-ωPBE-D3(BJ)": 109.3, "ωB97M-V in C-PCM": 105.6}, "energy_without_thermal_terms_by_ωB97M-V_kJ_per_mol": 28.5, "centre": "Si2", "centre's_charge": 1.82, "centre's_neighbours": [{"atoms": "Si2–Ge5", "group": "GeH₃, which leaves", "length_ang": 3.037, "bond_order": 0.35, "charge": -0.29}, {"atoms": "Si2–O1", "group": "OH", "length_ang": 1.647, "bond_order": 0.76, "charge": -0.9, "hydrogen_bonds_accepted": 0, "angle_from_the_leaving_atom": 85}, {"atoms": "Si2–O3", "group": "OH", "length_ang": 1.689, "bond_order": 0.63, "charge": -0.86, "hydrogen_bonds_accepted": 1, "angle_from_the_leaving_atom": 176}, {"atoms": "Si2–O4", "group": "OH", "length_ang": 1.672, "bond_order": 0.68, "charge": -0.85, "hydrogen_bonds_accepted": 1, "angle_from_the_leaving_atom": 84}, {"atoms": "Si2–O13", "group": "OH", "length_ang": 1.669, "bond_order": 0.69, "charge": -0.85, "hydrogen_bonds_accepted": 1, "angle_from_the_leaving_atom": 83}]}, "intermediate 2", "saddle 3", "the products' complex"], "barrier_at_25_C_kJ_per_mol": {"ωB97M-V": 96.2, "PBE0-D3(BJ)": 92.4, "r²SCAN-D4": 88.3, "LC-ωPBE-D3(BJ)": 109.3, "ωB97M-V in C-PCM": 105.6}}, "net_reaction": {"about": "That bond's reaction with the neutral reagent, between separate molecules in the continuum with no explicit water, each at 1 mol/L but for water, which is pure. Against eight measured equilibria, ωB97M-V's net reactions are 28 kJ/mol (109%) too favourable for the four in which HF replaces a borate's OH, and 6 (47%) off on average for the rest.", "smiles": "O + O[Si](O)(O)[GeH3] >> O[Si](O)(O)O + [GeH4]", "free_energy_at_25_C_kJ_per_mol": {"ωB97M-V": -111.5, "PBE0-D3(BJ)": -96.2, "r²SCAN-D4": -108.9, "LC-ωPBE-D3(BJ)": -103.1, "CCSD(T)": -108.7, "ωB97M-V in C-PCM": -115.7}, "energy_without_thermal_terms_by_ωB97M-V_kJ_per_mol": -97.9}, "starts_in_the_search": 9050, "series": ["Si–GeH₃, with OH or GeH₃ on the centre, in which what changes is the number of GeH₃ groups on the centre", "Si–GeH₃, with H or OH on the centre, in which what changes is the number of OH groups on the centre", "Si–GeH₃, with OH or F on the centre, in which what changes is the number of F groups on the centre", "M(OH)₃–M′H₃, in which what changes is the elements M and M′", "Si(OH)₃–GeH₃ with each etchant"], "structures_ang": {"the separate cluster": ["O -0.523 -1.989 -0.038", "Si 0.410 -0.636 0.072", "O 1.190 -0.722 1.519", "O 1.567 -0.769 -1.092", "Ge -0.868 1.366 -0.151", "H -1.134 -2.079 -0.785", "H 0.675 -0.618 2.335", "H 2.160 -0.019 -1.254", "H -1.792 1.560 1.068", "H -1.745 1.314 -1.419", "H 0.060 2.593 -0.255"], "the reactants' complex": ["O 1.319 -1.361 0.041", "Si 0.448 -1.325 1.431", "O 0.970 -0.214 2.514", "O -1.126 -0.926 1.081", "Ge 0.639 -3.468 2.445", "O -2.150 -1.924 -1.250", "O 0.172 1.683 -3.802", "P -0.246 0.933 -2.473", "O -0.941 -0.375 -2.998", "O 0.983 0.677 -1.669", "O -1.307 1.819 -1.773", "O 0.821 2.408 1.823", "O -1.563 1.749 0.693", "O 2.367 2.626 -0.360", "H 1.199 -0.622 -0.612", "H 0.934 0.754 2.297", "H -1.528 -1.332 0.274", "H -0.129 -3.520 3.782", "H 0.054 -4.560 1.524", "H 2.111 -3.833 2.731", "H -1.917 -2.856 -1.394", "H -3.119 -1.889 -1.313", "H -0.553 1.910 -4.410", "H -1.411 -0.952 -2.318", "H 1.913 1.924 -0.887", "H 1.459 2.562 1.073", "H 0.982 3.106 2.475", "H -1.511 0.784 0.904", "H -0.752 2.124 1.120", "H 3.275 2.307 -0.242", "H -1.392 1.792 -0.705"], "saddle 1": ["O -2.226 0.687 1.110", "Si -1.849 0.380 -0.498", "O -0.342 1.053 -0.886", "O -2.863 1.565 -1.161", "Ge -2.627 -1.577 -1.621", "O 2.069 -0.175 -1.531", "O -0.544 1.634 2.933", "P 0.970 1.635 2.502", "O 1.292 0.104 2.305", "O 1.083 2.299 1.071", "O 1.810 2.355 3.477", "O -0.571 -1.133 0.539", "O 1.124 -2.669 -0.939", "O 3.314 -0.461 0.864", "H -2.987 1.283 1.205", "H -0.436 1.795 -1.507", "H -3.206 1.410 -2.053", "H -3.341 -2.516 -0.629", "H -1.483 -2.366 -2.285", "H -3.639 -1.187 -2.722", "H 1.216 0.289 -1.364", "H 2.449 0.224 -2.327", "H -1.185 1.230 2.272", "H 2.146 -0.111 1.763", "H 0.590 1.830 0.342", "H 0.013 -1.711 -0.020", "H 0.023 -0.778 1.233", "H 1.563 -1.883 -1.338", "H 0.628 -3.077 -1.665", "H 4.038 0.174 0.984", "H 2.969 -0.305 -0.052"], "intermediate 1": ["O -2.204 0.544 1.206", "Si -1.801 0.262 -0.407", "O -0.357 1.059 -0.835", "O -2.887 1.438 -1.015", "Ge -2.629 -1.629 -1.621", "O 2.068 -0.032 -1.601", "O -0.537 1.499 3.026", "P 0.961 1.565 2.551", "O 1.311 0.056 2.246", "O 1.015 2.314 1.158", "O 1.816 2.246 3.541", "O -0.537 -1.116 0.473", "O 1.139 -2.533 -1.046", "O 3.341 -0.363 0.770", "H -2.966 1.139 1.290", "H -0.535 1.824 -1.407", "H -3.193 1.317 -1.925", "H -3.573 -1.177 -2.757", "H -3.442 -2.540 -0.676", "H -1.520 -2.497 -2.251", "H 1.208 0.404 -1.396", "H 2.417 0.403 -2.394", "H -1.183 1.097 2.366", "H 2.168 -0.100 1.686", "H 0.546 1.853 0.409", "H 0.048 -1.668 -0.126", "H 0.065 -0.782 1.176", "H 1.578 -1.745 -1.441", "H 0.655 -2.950 -1.775", "H 4.040 0.294 0.914", "H 2.988 -0.184 -0.139"], "saddle 2": ["O 0.394 -0.752 -0.967", "Si 1.401 -0.539 0.370", "O 0.181 -0.481 1.518", "O 2.265 -1.938 0.212", "Ge 3.193 -0.024 2.712", "O -3.294 -1.221 -0.525", "O -0.781 1.002 -2.355", "P -0.777 2.424 -1.712", "O 0.711 2.825 -1.427", "O -1.143 3.432 -2.868", "O -1.683 2.542 -0.531", "O -2.161 0.510 0.950", "O -1.229 -2.945 -1.046", "O 2.015 0.918 -0.180", "H -0.144 -1.579 -0.991", "H 0.471 -0.350 2.435", "H 2.928 -2.088 0.903", "H 4.105 1.272 2.705", "H 2.554 0.156 4.149", "H 4.307 -1.084 3.088", "H -2.619 -1.916 -0.722", "H -4.025 -1.681 -0.083", "H -0.311 0.265 -1.792", "H 1.247 2.115 -0.950", "H -2.094 3.605 -2.981", "H -1.259 0.123 1.199", "H -2.645 -0.195 0.365", "H -1.056 -3.617 -0.367", "H -1.240 -3.429 -1.887", "H 2.672 1.318 0.412", "H -1.983 1.332 0.364"], "intermediate 2": ["O 0.154 1.384 0.924", "Si -1.404 1.330 0.429", "O -2.316 1.649 1.742", "O -1.760 -0.114 -0.266", "Ge 0.663 -0.248 3.668", "O -0.976 -0.580 -2.740", "O 2.021 0.622 -0.722", "P 2.174 -0.897 -1.065", "O 3.708 -1.097 -1.371", "O 1.898 -1.731 0.227", "O 1.401 -1.336 -2.259", "O -1.643 2.394 -0.795", "O -0.970 1.867 -3.442", "O -0.560 -2.173 0.966", "H 0.371 0.954 1.834", "H -3.281 1.582 1.685", "H -1.416 -0.924 0.201", "H -0.198 -1.607 3.556", "H 2.014 -0.991 4.073", "H 0.196 0.062 5.160", "H -0.008 -0.892 -2.580", "H -1.361 -0.450 -1.818", "H 1.299 0.901 -0.067", "H 4.322 -0.811 -0.672", "H 0.932 -1.920 0.475", "H -1.652 3.343 -0.593", "H -1.172 2.205 -2.540", "H -0.087 2.209 -3.656", "H -0.930 0.376 -3.130", "H -0.888 -3.078 0.834", "H -0.529 -2.030 1.939"], "saddle 3": ["O 0.145 1.287 0.868", "Si -1.404 1.297 0.396", "O -2.395 1.608 1.664", "O -1.803 -0.124 -0.346", "Ge 0.629 -0.161 3.562", "O -0.987 -0.523 -2.806", "O 1.947 0.553 -0.707", "P 2.108 -0.947 -1.081", "O 3.646 -1.159 -1.372", "O 1.818 -1.822 0.187", "O 1.350 -1.372 -2.293", "O -1.731 2.395 -0.783", "O -0.923 1.955 -3.410", "O -0.664 -2.231 0.913", "H 0.370 0.774 1.944", "H -2.072 1.420 2.559", "H -1.482 -0.944 0.112", "H -0.107 -1.569 3.596", "H 2.073 -0.635 3.980", "H 0.122 0.403 4.944", "H -0.030 -0.869 -2.638", "H -1.387 -0.416 -1.884", "H 1.188 0.842 -0.040", "H 4.253 -0.872 -0.666", "H 0.852 -1.991 0.430", "H -1.749 3.335 -0.543", "H -1.171 2.262 -2.507", "H -0.028 2.296 -3.564", "H -0.910 0.444 -3.156", "H -1.004 -3.128 0.760", "H -0.652 -2.107 1.883"], "the products' complex": ["O -0.646 0.533 2.114", "Si -0.957 -1.007 1.656", "O -1.343 -0.873 0.053", "O -2.188 -1.587 2.554", "Ge 0.788 -2.025 -2.763", "O 2.606 0.719 -0.544", "O -1.088 1.210 -1.577", "P -0.406 2.522 -1.019", "O -1.495 3.387 -0.298", "O 0.556 2.057 0.147", "O 0.242 3.276 -2.112", "O 0.238 -2.065 1.916", "O 2.691 -1.635 0.881", "O -2.723 2.377 1.745", "H -0.125 1.100 1.498", "H -1.205 0.453 -0.934", "H -3.040 -1.124 2.539", "H 1.310 -2.535 -1.411", "H 1.265 -2.966 -3.884", "H -0.751 -1.998 -2.740", "H 2.500 0.449 -1.471", "H 2.650 -0.127 -0.035", "H -1.404 -1.671 -0.497", "H -3.530 1.902 1.494", "H 1.323 -0.607 -3.027", "H 1.387 1.512 -0.147", "H 1.141 -1.908 1.537", "H -1.999 2.969 0.485", "H 3.398 -1.664 1.546", "H -2.093 1.681 2.035", "H 2.898 -2.351 0.258"], "saddle 4": ["O 0.002 0.078 -1.492", "Si 1.223 -1.095 -1.258", "O 1.025 -1.783 -2.855", "O 2.828 -0.712 -1.574", "Ge 0.654 -3.143 -0.131", "O 1.498 -0.201 0.391", "O -2.937 3.226 0.781", "P -1.571 2.436 0.730", "O -0.576 3.350 -0.052", "O -1.863 1.169 -0.151", "O -1.149 2.111 2.120", "O 1.808 2.478 -0.062", "O -2.342 -1.329 1.226", "O -0.103 -0.304 2.213", "H -0.381 0.022 -2.381", "H 0.192 -2.251 -3.011", "H 3.130 -1.056 -2.428", "H 0.774 -3.131 1.413", "H 1.532 -4.321 -0.626", "H -0.807 -3.566 -0.444", "H 0.649 -0.276 1.338", "H 2.345 -0.467 0.783", "H -3.323 3.468 -0.080", "H 0.410 3.025 -0.050", "H -1.064 0.744 -0.644", "H 1.729 1.504 0.118", "H 2.330 2.836 0.674", "H -2.220 -2.068 0.609", "H -2.437 -0.538 0.659", "H -0.895 -0.835 1.898", "H -0.460 0.632 2.286"], "intermediate 3": ["O 2.075 -2.634 -0.143", "Si 1.357 -1.158 -0.514", "O 1.405 0.183 0.569", "O 0.436 -0.967 -1.954", "Ge 3.499 -0.510 -1.620", "O -3.456 -0.275 -0.434", "O -1.688 1.992 2.165", "P -1.363 0.577 2.799", "O 0.208 0.452 2.913", "O -2.018 0.464 4.118", "O -1.810 -0.504 1.758", "O -0.372 2.207 -0.148", "O -0.164 -1.610 0.305", "O -1.570 0.659 -1.859", "H 1.530 -3.230 0.396", "H 2.254 0.650 0.593", "H 0.940 -0.773 -2.759", "H 3.947 -1.475 -2.759", "H 4.728 -0.476 -0.661", "H 3.533 0.894 -2.301", "H -0.837 -0.050 -1.936", "H -4.197 0.346 -0.356", "H -1.244 2.161 1.284", "H 0.695 0.340 2.039", "H -3.033 -0.303 0.456", "H 0.365 1.588 0.073", "H 0.038 3.050 -0.401", "H -1.058 -0.955 1.133", "H -0.676 -2.282 -0.168", "H -1.161 1.375 -1.271", "H -2.362 0.265 -1.317"], "saddle 5": ["O 3.268 -0.705 -0.650", "Si 1.628 -0.656 -0.508", "O 1.477 0.888 0.158", "O 0.724 -0.374 -1.887", "Ge 1.734 -3.498 -1.572", "O -2.914 -0.370 -0.103", "O -1.732 2.190 2.166", "P -0.827 1.080 2.827", "O 0.677 1.427 2.547", "O -1.130 0.976 4.267", "O -1.135 -0.249 2.017", "O -0.952 3.087 -0.235", "O 0.862 -1.387 0.782", "O -1.487 0.981 -1.693", "H 3.622 -1.518 -1.042", "H 1.877 1.628 -0.321", "H 0.653 -1.129 -2.494", "H 0.981 -3.859 -2.919", "H 1.114 -4.642 -0.666", "H 3.117 -4.201 -1.895", "H -0.624 0.458 -1.801", "H -3.767 0.052 0.087", "H -1.455 2.510 1.260", "H 1.016 1.255 1.601", "H -2.403 -0.328 0.737", "H 0.001 3.280 -0.208", "H -1.381 3.918 -0.500", "H -0.350 -0.721 1.588", "H 0.774 -2.351 0.715", "H -1.261 1.830 -1.193", "H -2.107 0.428 -1.064"]}, "run_times": ["search by a learned potential (OrbMol-v2) plus a model of solvation (31 atoms): 705 s on 32 vCPUs (AMD EPYC).", "convergence of saddles, with the descents to their ends, by B3LYP-D4 in C-PCM water, in PySCF, 6 runs (31 atoms): 657 to 1,603 s each on 16 vCPUs (AMD EPYC, Intel Xeon).", "relaxation of the lowest candidates by B3LYP-D4 in C-PCM water, in PySCF, 6 runs (31 atoms): 364 to 1,039 s each on 16 vCPUs (AMD EPYC, Intel Xeon).", "vibrations by B3LYP-D4 in C-PCM water, in PySCF, 11 runs (31 atoms): 815 to 2,056 s each on 32 vCPUs (AMD EPYC, Intel Xeon).", "def2-TZVPD single points in PySCF, in four functionals in SMD water, and in ωB97M-V also in C-PCM and a vacuum, 11 runs (31 atoms): 766 to 1,486 s each on 8 vCPUs (AMD EPYC, Intel Xeon).", "search by a learned potential (OrbMol-v2) plus a model of solvation, 2 runs (11 to 20 atoms): 26 to 636 s each on 16 vCPUs (AMD EPYC, Intel Xeon).", "relaxation of the lowest candidates by B3LYP-D4 in C-PCM water, in PySCF, 4 runs (3 to 11 atoms): 17 to 118 s each on 4 vCPUs (AMD EPYC).", "vibrations by B3LYP-D4 in C-PCM water, in PySCF, 4 runs (3 to 11 atoms): 7 to 237 s each on 4 vCPUs (AMD EPYC, Intel Xeon).", "relaxation of the lowest candidates by B3LYP-D4 in C-PCM water, in PySCF (20 atoms): 182 s on 8 vCPUs (AMD EPYC).", "vibrations by B3LYP-D4 in C-PCM water, in PySCF (20 atoms): 343 s on 16 vCPUs (AMD EPYC).", "search by a learned potential (OrbMol-v2) plus a model of solvation, 3 runs (3 to 9 atoms): 10 to 208 s each on 4 vCPUs (AMD EPYC).", "def2-TZVPD single points in PySCF, in four functionals in SMD water, and in ωB97M-V also in C-PCM and a vacuum, 5 runs (3 to 20 atoms): 18 to 464 s each on 4 vCPUs (AMD EPYC, Intel Xeon)."]}